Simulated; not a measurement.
{"formula": "CeB2O4Br", "space_group": "P-1", "property": "electric field gradients and quadrupole couplings", "method": {"name": "r²SCAN+U (U = 1 eV on Ce)", "program": "dft", "known_error": "In our tests on 74 crystals, none a known magnet or with a U, 83 quadrupole couplings lay typically 10% from the measured ones, but small ones can be far off, and in four salts with nearly degenerate d orbitals Fe's Mössbauer splittings were mostly 1.6 to 3 times too large."}, "notes": ["The gradients are for atoms at rest. Vzz is the tensor's principal value of largest size. A coupling is the size of eQVzz/h, for the isotope's tabulated quadrupole moment Q (Stone, IAEA, INDC(NDS)-0833, 2021). A site's number counts its element's sites in the structure's order.", "Spin–orbit coupling is left out, which can move the gradients at and beside Ce. In our tests it moved some heavy elements' by next to nothing, and Bi's in Bi₂Se₃ by over half.", "The gradients are those of the magnetic state, whose order, uneven filling of the orbitals or slight distortion can give a site a gradient or an asymmetry that the structure's symmetry forbids. Where it makes a site's atoms differ, the largest is given. An NQR line leaves out the hyperfine field of that order, which would split it.", "The remaining notes are on the crystal's structure and ground state.", "In our tests on UO₂, CeO₂ and CeF₃, the gap in r²SCAN+U was about 1 to 3 eV too narrow (against the measured gaps in Chen and Kaltsoyannis, J. Phys. Chem. C 126, 11426, 2022; Lukens et al., Chemical Science, 2023; and Itoh et al., Journal of Luminescence, 2009).", "r²SCAN+U can choose the wrong magnetic order, or give one to a crystal that really has none."], "caution": "Some of these results are doubtful; see the notes after them.", "structure": {"cell": {"a": 4.227, "b": 6.635, "c": 8.441, "alpha": 81.93, "beta": 89.3, "gamma": 72.16}, "sites": [["Ce", "2i", 0.209, 0.0361, 0.2123], ["B", "2i", 0.1669, 0.3495, 0.8588], ["B", "2i", 0.4366, 0.4383, 0.185], ["O", "2i", 0.0983, 0.4649, 0.1691], ["O", "2i", 0.161, 0.1536, 0.9228], ["O", "2i", 0.3665, 0.7626, 0.7993], ["O", "2i", 0.4788, 0.3744, 0.8282], ["Br", "2i", 0.1437, 0.2133, 0.5433]], "relaxed_in": "r²SCAN+U (U = 1 eV on Ce)", "starting_structure": "a calculated one from the Open Quantum Materials Database"}, "values": {"sites": {"Ce": {"Vzz_1e21_V_per_m2": null}, "B1": {"Vzz_1e21_V_per_m2": 2.7, "asymmetry": 0.39, "isotope": "11B", "quadrupole_coupling_size_MHz": 2.65, "highest_NQR_line_MHz": 1.36}, "B2": {"Vzz_1e21_V_per_m2": 2.49, "asymmetry": 0.5, "isotope": "11B", "quadrupole_coupling_size_MHz": 2.44, "highest_NQR_line_MHz": 1.27}, "O1": {"Vzz_1e21_V_per_m2": 8.54, "asymmetry": 0.32, "isotope": "17O", "quadrupole_coupling_size_MHz": 5.29, "highest_NQR_line_MHz": 1.56}, "O2": {"Vzz_1e21_V_per_m2": -5.82, "asymmetry": 0.62, "isotope": "17O", "quadrupole_coupling_size_MHz": 3.6, "highest_NQR_line_MHz": 1.01}, "O3": {"Vzz_1e21_V_per_m2": 4.49, "asymmetry": 0.96, "isotope": "17O", "quadrupole_coupling_size_MHz": 2.78, "highest_NQR_line_MHz": 0.74}, "O4": {"Vzz_1e21_V_per_m2": 8.38, "asymmetry": 0.64, "isotope": "17O", "quadrupole_coupling_size_MHz": 5.19, "highest_NQR_line_MHz": 1.46}, "Br": {"Vzz_1e21_V_per_m2": -9.2, "asymmetry": 0.8, "Vzz_axis": "at 71° to its shortest bond (to B)", "isotope": "79Br", "quadrupole_coupling_size_MHz": 68.7, "highest_NQR_line_MHz": 37.8}}}, "ground_state": {"method": "r²SCAN+U", "program": "dft", "energy_above_hull_meV_per_atom": 0, "magnetic_order": "ferromagnetic", "kind_of_order_is_decided_in_this_method": false}, "notes_on_the_results": {"notes": ["In 10²¹ V/m², Vzz comes out as −6.51 (asymmetry 0.40) at Ce. That isn't given as a value, since the f shell may be partly filled, and this calculation can't be relied on for which of its orbitals are filled.", "By Löwdin's projections, Br's p orbital along the axis of Vzz holds 1.86 electrons, and the two across it 1.79 each on average. These counts move charge from anions to cations, so they compare only between sites with like neighbours, and to about 0.03 electron. In our tests an imbalance of under 0.2 electron followed the gradient poorly.", "Where the asymmetry is near 1, Vzz's sign and axis say little.", "The remaining notes are on the crystal's structure and ground state.", "The magnetic order is undecided, since the lowest states are too close to rank with confidence.", "The gap depends on the order: in r²SCAN+U and on the same k-points, another state, with opposed spins and no net moment, has a gap that is 0.06 eV wider.", "The electrons with a U may settle in several states, and this is the lowest that a search found in this cell."]}, "run_times": {"this_property": ["r²SCAN+U single point with electric field gradients (16 atoms, 180 k-points, spin-polarised): 36 s on 16 vCPUs (AMD EPYC).", "r²SCAN+U single point (16 atoms, 180 k-points, spin-polarised): 85 s on 16 vCPUs (Intel Xeon).", "Together these used 32 vCPU-minutes."]}}